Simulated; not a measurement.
{"material": "amorphous SiSnO₄ on Ga₂AsSb", "family": "amorphous insulators on silicon, germanium and other cubic channels", "design": {"channel": "Ga2AsSb", "host": "Sn", "guest": "Si", "share": 0.5, "nitrogen": 0}, "what": "one periodic stack of amorphous SiSnO₄ and Ga₂AsSb(001), with two interfaces", "formula": "Ga48Sn26As20O116Sb20Si26", "method": "A stack is periodic, with two abrupt interfaces on Ga₂AsSb(001), and has no native oxide, interlayer, hydrogen or fixed charge. Both of the channel's faces end in Ga. The insulator has just enough extra anions to take the electrons of the faces' cut bonds. The channel is an unstrained, ordered cell of eight atoms, and not a random alloy. The insulator was melted and quenched between the faces by the learned potential PET-MAD, with every mass set to 25 u, under restraints that keep the channel whole, its back bonds free of anions, the anions apart and the film unpolarised. Then r²SCAN relaxed it for up to about eight steps at one k-point, with the channel's inner planes held, and lined up the two sides by the potentials at their atoms. The insulator's edges are medians over 6 cells of the glass alone, which PET-MAD quenched and r²SCAN relaxed. They are from PBE0 with 1/ε∞ of exact exchange, in one snapshot of PET-MAD's zero-point and 300 K vibrations. The channel's edges are HSE06's at r²SCAN's lattice, with the valence edge raised as spin–orbit coupling raises r²SCAN's. The code is our DFT code, but for the channel's lattice and spin–orbit shift and the glass's ε∞, which are VASP's.", "check_against_measurements": {"summary": "This method failed its check, against internal photoemission from one group on 12 channels and photoemission from seven groups on silicon. Between channels, a change in the insulator's conduction edge over the channel's valence edge was 0.68 eV off (root mean square), where 0.5 was allowed and predicting no change gives 0.70. A change of insulator was 0.69 eV off for electrons, against 0.64, and 0.87 for holes, against 0.92. Without silica, both were about twice as far off as predicting no change. Against internal photoemission, the conduction edges of insulators other than silica lay 0.5 eV too low on silicon, on average, and 0.5 eV too high on germanium. Barriers for holes were 0.7 eV too high on average, and Al₂O₃'s and HfO₂'s on silicon 0.9 to 2.3 eV too high. Nine of the alloy channels weren't compared, SiGe among them. The channel's gap, which the barrier for electrons subtracts, is unchecked, as are the density, the permittivity and the bonds.", "properties": {}}, "caveats": ["The potential feels no long-range field, and it sets where the ions near the interface end up, and so the interface's dipole. Melting eight pairs again in r²SCAN moved their mean barriers by up to 0.7 eV, and the standard errors leave that out.", "A stack has a gap if r²SCAN gives it over 0.3 eV at its one k-point. The others are averaged in, and the mean is unsound if they are the majority.", "By our own rule, a cell is partly crystallised if its cations' strongest Bragg peak is over half a perfect crystal's. Glassy ones have 0.15 to 0.4 of it, and some lie between.", "The hybrid's gaps of these glasses can miss those of real films by about 2 eV either way. Silica's is 9.9 eV against a measured 8.9 (Afanas'ev and Stesmans, 2000)."], "this_stack": {"electron_barrier_ev": 0.725, "hole_barrier_ev": 4.429, "r2scan_gap_at_one_k_point_ev": 0.732}, "mean_of_all_stacks": {"electron_barrier_ev": null, "hole_barrier_ev": null, "percent_with_a_gap": 10.0}, "partly_crystallised": false, "strongest_bragg_peak_of_the_cations": 0.164, "mean_atom_of_the_channel_faces": {"bonds_to_insulator_anions": 2.25, "bonds_to_insulator_cations": 0.0, "bonds_along_the_face": 0.0, "share_with_under_four_bonds": 0.0}, "largest_force_left_ev_angstrom": 0.092, "quench_ps": 14.1, "structure_from_learned_potential": {"lattice_angstrom": [[11.814, 0.0, 0.0], [0.0, 11.814, 0.0], [0.0, 0.0, 33.785]], "sites_fractional": [["Ga", 0.0285, 0.9372, 0.4495], ["Ga", 0.2524, 0.3312, 0.4509], ["Ga", 0.995, 0.5038, 0.4378], ["Ga", 0.216, 0.7069, 0.4355], ["Ga", 0.5213, 0.9943, 0.4315], ["Ga", 0.708, 0.2194, 0.4368], ["Ga", 0.5043, 0.4635, 0.457], ["Ga", 0.7832, 0.8267, 0.4273], ["As", 0.1254, 0.3858, 0.3951], ["Sb", 0.3706, 0.1137, 0.3955], ["As", 0.1256, 0.8532, 0.3925], ["Sb", 0.3906, 0.6078, 0.4024], ["As", 0.6179, 0.3712, 0.397], ["Sb", 0.867, 0.113, 0.3976], ["As", 0.6225, 0.8754, 0.3858], ["Sb", 0.8611, 0.6332, 0.3961], ["Ga", 0.0139, 0.2475, 0.353], ["Ga", 0.2322, 0.9912, 0.3505], ["Ga", 0.0018, 0.7406, 0.3493], ["Ga", 0.2465, 0.5056, 0.3516], ["Ga", 0.5055, 0.2541, 0.3514], ["Ga", 0.7403, 0.0048, 0.3467], ["Ga", 0.5004, 0.7375, 0.3503], ["Ga", 0.7338, 0.4984, 0.3518], ["As", 0.125, 0.125, 0.306], ["Sb", 0.375, 0.375, 0.306], ["As", 0.125, 0.625, 0.306], ["Sb", 0.375, 0.875, 0.306], ["As", 0.625, 0.125, 0.306], ["Sb", 0.875, 0.375, 0.306], ["As", 0.625, 0.625, 0.306], ["Sb", 0.875, 0.875, 0.306], ["Ga", 0.0087, 0.0, 0.2623], ["Ga", 0.2413, 0.25, 0.2623], ["Ga", 0.0087, 0.5, 0.2623], ["Ga", 0.2413, 0.75, 0.2623], ["Ga", 0.5087, 0.0, 0.2623], ["Ga", 0.7413, 0.25, 0.2623], ["Ga", 0.5087, 0.5, 0.2623], ["Ga", 0.7413, 0.75, 0.2623], ["As", 0.125, 0.375, 0.2185], ["Sb", 0.375, 0.125, 0.2185], ["As", 0.125, 0.875, 0.2185], ["Sb", 0.375, 0.625, 0.2185], ["As", 0.625, 0.375, 0.2185], ["Sb", 0.875, 0.125, 0.2185], ["As", 0.625, 0.875, 0.2185], ["Sb", 0.875, 0.625, 0.2185], ["Ga", 0.0087, 0.25, 0.1748], ["Ga", 0.2413, 0.0, 0.1748], ["Ga", 0.0087, 0.75, 0.1748], ["Ga", 0.2413, 0.5, 0.1748], ["Ga", 0.5087, 0.25, 0.1748], ["Ga", 0.7413, 0.0, 0.1748], ["Ga", 0.5087, 0.75, 0.1748], ["Ga", 0.7413, 0.5, 0.1748], ["As", 0.125, 0.125, 0.1311], ["Sb", 0.375, 0.375, 0.1311], ["As", 0.125, 0.625, 0.1311], ["Sb", 0.375, 0.875, 0.1311], ["As", 0.625, 0.125, 0.1311], ["Sb", 0.875, 0.375, 0.1311], ["As", 0.625, 0.625, 0.1311], ["Sb", 0.875, 0.875, 0.1311], ["Ga", 0.0102, 0.0076, 0.0839], ["Ga", 0.2517, 0.2351, 0.0894], ["Ga", 0.0158, 0.5001, 0.089], ["Ga", 0.2395, 0.7478, 0.0865], ["Ga", 0.5109, 0.0029, 0.087], ["Ga", 0.7416, 0.244, 0.085], ["Ga", 0.5051, 0.5066, 0.0879], ["Ga", 0.7406, 0.7461, 0.0881], ["As", 0.1476, 0.3758, 0.0533], ["Sb", 0.3689, 0.1134, 0.0398], ["As", 0.1256, 0.8699, 0.0439], ["Sb", 0.3848, 0.6387, 0.041], ["As", 0.6091, 0.3702, 0.0483], ["Sb", 0.8832, 0.1355, 0.0363], ["As", 0.6443, 0.8905, 0.0494], ["Sb", 0.8803, 0.6219, 0.0476], ["Ga", 0.0163, 0.3045, 0.0037], ["Ga", 0.2623, 0.9546, 0.9946], ["Ga", 0.984, 0.7685, 0.9981], ["Ga", 0.2744, 0.4749, 0.0062], ["Ga", 0.4784, 0.2705, 1.0], ["Ga", 0.8108, 0.9503, 0.9883], ["Ga", 0.5087, 0.8009, 0.0051], ["Ga", 0.7274, 0.4985, 0.0111], ["Si", 0.5519, 0.6273, 0.5322], ["O", 0.2835, 0.4702, 0.6331], ["Sn", 0.4559, 0.6844, 0.8365], ["O", 0.3125, 0.6754, 0.6078], ["O", 0.6993, 0.6181, 0.7572], ["O", 0.7193, 0.1762, 0.9123], ["O", 0.9043, 0.5885, 0.7259], ["O", 0.2591, 0.6248, 0.7647], ["Si", 0.4979, 0.2322, 0.5803], ["O", 0.51, 0.9291, 0.4823], ["O", 0.7987, 0.7909, 0.9814], ["Si", 0.2239, 0.5953, 0.6326], ["Sn", 0.6904, 0.1182, 0.644], ["Sn", 0.823, 0.4912, 0.9212], ["Si", 0.1268, 0.3912, 0.5328], ["O", 0.4226, 0.1235, 0.569], ["O", 0.226, 0.0387, 0.8231], ["Si", 0.7072, 0.2454, 0.5238], ["Si", 0.9588, 0.5806, 0.618], ["Sn", 0.3258, 0.5614, 0.7172], ["O", 0.9977, 0.1885, 0.6277], ["O", 0.0148, 0.8575, 0.4958], ["O", 0.0721, 0.6689, 0.9711], ["O", 0.7437, 0.4041, 0.8811], ["Sn", 0.901, 0.465, 0.5304], ["O", 0.5908, 0.9786, 0.6384], ["O", 0.4606, 0.9931, 0.7642], ["Sn", 0.0921, 0.9264, 0.8243], ["Si", 0.8079, 0.3618, 0.8413], ["O", 0.226, 0.6339, 0.6789], ["O", 0.4904, 0.7382, 0.8896], ["O", 0.4911, 0.5597, 0.7335], ["Sn", 0.464, 0.2593, 0.6778], ["Si", 0.3093, 0.051, 0.5596], ["O", 0.9305, 0.9244, 0.6233], ["O", 0.0953, 0.2407, 0.9626], ["O", 0.2318, 0.0544, 0.5993], ["O", 0.3705, 0.1016, 0.6618], ["O", 0.6868, 0.1691, 0.7759], ["O", 0.8866, 0.5521, 0.5785], ["O", 0.6145, 0.172, 0.6946], ["Sn", 0.5952, 0.6666, 0.703], ["Si", 0.2242, 0.0727, 0.4754], ["O", 0.761, 0.9718, 0.746], ["O", 0.8996, 0.3351, 0.7104], ["Sn", 0.3621, 0.0988, 0.7907], ["Sn", 0.2946, 0.3634, 0.9232], ["O", 0.8786, 0.9612, 0.4318], ["O", 0.5621, 0.5188, 0.5034], ["O", 0.7235, 0.8163, 0.6147], ["Sn", 0.0429, 0.979, 0.9227], ["O", 0.5446, 0.0301, 0.9141], ["O", 0.0775, 0.5231, 0.5288], ["O", 0.6077, 0.9391, 0.5592], ["Si", 0.6989, 0.7109, 0.9612], ["Sn", 0.4692, 0.8825, 0.9174], ["Sn", 0.6631, 0.9799, 0.5059], ["O", 0.8233, 0.1234, 0.6828], ["O", 0.806, 0.8394, 0.6829], ["Sn", 0.754, 0.2293, 0.7275], ["O", 0.7824, 0.1145, 0.5972], ["Sn", 0.3679, 0.8454, 0.5024], ["Sn", 0.9201, 0.1958, 0.5765], ["Sn", 0.2875, 0.0964, 0.8827], ["O", 0.9345, 0.2638, 0.9111], ["O", 0.6911, 0.3945, 0.7223], ["O", 0.1491, 0.0701, 0.6714], ["O", 0.5636, 0.2157, 0.6223], ["O", 0.7533, 0.1149, 0.5208], ["O", 0.3371, 0.9198, 0.5525], ["O", 0.1474, 0.3443, 0.8952], ["Sn", 0.9812, 0.0572, 0.6637], ["Sn", 0.4376, 0.9281, 0.6746], ["Sn", 0.8078, 0.0734, 0.7987], ["O", 0.2471, 0.1068, 0.5214], ["O", 0.5028, 0.3356, 0.7823], ["O", 0.286, 0.1703, 0.446], ["Sn", 0.9826, 0.9093, 0.5566], ["O", 0.6379, 0.0796, 0.4545], ["Sn", 0.8211, 0.4844, 0.6919], ["Si", 0.983, 0.3082, 0.7488], ["Si", 0.7894, 0.747, 0.5197], ["O", 0.1004, 0.5743, 0.8194], ["O", 0.2423, 0.2561, 0.6315], ["O", 0.8603, 0.7864, 0.7565], ["O", 0.0118, 0.3347, 0.5527], ["O", 0.1905, 0.9922, 0.9499], ["O", 0.1338, 0.7892, 0.7962], ["O", 0.0007, 0.4585, 0.9916], ["O", 0.498, 0.8072, 0.6101], ["Sn", 0.6088, 0.465, 0.7729], ["O", 0.8896, 0.6576, 0.5082], ["O", 0.0975, 0.5879, 0.6151], ["Si", 0.2895, 0.3604, 0.6052], ["O", 0.5888, 0.7966, 0.9558], ["O", 0.9973, 0.0697, 0.549], ["Si", 0.8436, 0.1697, 0.8943], ["O", 0.9687, 0.9589, 0.713], ["O", 0.7411, 0.3972, 0.8025], ["O", 0.0716, 0.7703, 0.5643], ["O", 0.7066, 0.5906, 0.6703], ["O", 0.9049, 0.2049, 0.7661], ["O", 0.3737, 0.3772, 0.9783], ["O", 0.6459, 0.6251, 0.9943], ["Si", 0.6109, 0.8838, 0.6021], ["O", 0.3831, 0.1913, 0.8401], ["O", 0.9097, 0.4297, 0.4746], ["O", 0.3324, 0.2003, 0.9249], ["O", 0.3964, 0.8807, 0.9753], ["O", 0.8043, 0.3148, 0.5499], ["Si", 0.6284, 0.1092, 0.94], ["O", 0.5742, 0.8286, 0.7184], ["O", 0.3849, 0.4299, 0.8807], ["O", 0.5632, 0.2085, 0.9629], ["O", 0.4704, 0.6462, 0.6606], ["O", 0.9968, 0.4232, 0.7736], ["O", 0.317, 0.1964, 0.7471], ["O", 0.9143, 0.7036, 0.633], ["O", 0.9856, 0.5267, 0.9184], ["O", 0.464, 0.7164, 0.5142], ["O", 0.9643, 0.9167, 0.9724], ["O", 0.2892, 0.9553, 0.4653], ["O", 0.7396, 0.8313, 0.4823], ["O", 0.2823, 0.4025, 0.7193], ["O", 0.7742, 0.4163, 0.9692], ["O", 0.0792, 0.8779, 0.8792], ["Si", 0.195, 0.6668, 0.8041], ["O", 0.2252, 0.3845, 0.5647], ["O", 0.2356, 0.7417, 0.4901], ["Si", 0.4502, 0.6763, 0.6135], ["O", 0.9296, 0.4807, 0.6487], ["O", 0.5406, 0.7704, 0.7986], ["O", 0.2544, 0.3607, 0.7969], ["O", 0.6979, 0.3034, 0.4814], ["O", 0.694, 0.0272, 0.9702], ["O", 0.0881, 0.6252, 0.4556], ["O", 0.3876, 0.3743, 0.4679], ["Si", 0.2424, 0.1206, 0.6416], ["O", 0.0934, 0.0708, 0.4633], ["O", 0.6893, 0.968, 0.8206], ["O", 0.419, 0.3388, 0.5917], ["O", 0.6801, 0.6815, 0.5367], ["O", 0.1119, 0.126, 0.8939], ["Si", 0.8446, 0.8182, 0.6373], ["O", 0.112, 0.2694, 0.7413], ["O", 0.8869, 0.6074, 0.8027], ["Si", 0.2405, 0.312, 0.752], ["O", 0.5027, 0.5276, 0.8196], ["Si", 0.0718, 0.2478, 0.9154], ["O", 0.2904, 0.6779, 0.8386], ["Si", 0.0614, 0.5374, 0.9582], ["Sn", 0.6058, 0.9066, 0.774], ["Sn", 0.0712, 0.6952, 0.5109], ["O", 0.8954, 0.0468, 0.9041], ["Si", 0.8382, 0.6514, 0.7607], ["O", 0.9543, 0.0063, 0.8126], ["Si", 0.9831, 0.5099, 0.8101], ["O", 0.8281, 0.8492, 0.5486], ["O", 0.5859, 0.2544, 0.5456], ["Sn", 0.4004, 0.3738, 0.8263], ["O", 0.5124, 0.6031, 0.5788], ["O", 0.7504, 0.6437, 0.9241], ["Si", 0.8546, 0.8901, 0.7242], ["O", 0.1544, 0.3336, 0.4918], ["O", 0.8272, 0.2167, 0.8472], ["O", 0.9314, 0.4261, 0.8442], ["O", 0.1979, 0.4919, 0.9564], ["O", 0.3439, 0.942, 0.8841]]}, "structure_after_r2scan": {"lattice_angstrom": [[11.814, 0.0, 0.0], [0.0, 11.814, 0.0], [0.0, 0.0, 33.785]], "sites_fractional": [["Ga", 0.0314, 0.9366, 0.4484], ["Ga", 0.2577, 0.3277, 0.448], ["Ga", 0.999, 0.5051, 0.4358], ["Ga", 0.221, 0.7089, 0.4348], ["Ga", 0.5232, 0.9972, 0.4306], ["Ga", 0.7108, 0.222, 0.4374], ["Ga", 0.5082, 0.4634, 0.4494], ["Ga", 0.786, 0.831, 0.4265], ["As", 0.1269, 0.3848, 0.3945], ["Sb", 0.3741, 0.1153, 0.3947], ["As", 0.1289, 0.853, 0.3921], ["Sb", 0.3924, 0.612, 0.4007], ["As", 0.6281, 0.3735, 0.3947], ["Sb", 0.8671, 0.1174, 0.397], ["As", 0.6244, 0.8763, 0.3856], ["Sb", 0.8633, 0.6365, 0.3962], ["Ga", 0.0154, 0.2476, 0.3521], ["Ga", 0.2338, 0.9931, 0.3505], ["Ga", 0.0034, 0.742, 0.3488], ["Ga", 0.2475, 0.5066, 0.3509], ["Ga", 0.5097, 0.2569, 0.3509], ["Ga", 0.7416, 0.0065, 0.3464], ["Ga", 0.5028, 0.7403, 0.3493], ["Ga", 0.7393, 0.5027, 0.3504], ["As", 0.125, 0.125, 0.306], ["Sb", 0.375, 0.375, 0.306], ["As", 0.125, 0.625, 0.306], ["Sb", 0.375, 0.875, 0.306], ["As", 0.625, 0.125, 0.306], ["Sb", 0.875, 0.375, 0.306], ["As", 0.625, 0.625, 0.306], ["Sb", 0.875, 0.875, 0.306], ["Ga", 0.0087, 0.0, 0.2623], ["Ga", 0.2413, 0.25, 0.2623], ["Ga", 0.0087, 0.5, 0.2623], ["Ga", 0.2413, 0.75, 0.2623], ["Ga", 0.5087, 0.0, 0.2623], ["Ga", 0.7413, 0.25, 0.2623], ["Ga", 0.5087, 0.5, 0.2623], ["Ga", 0.7413, 0.75, 0.2623], ["As", 0.125, 0.375, 0.2185], ["Sb", 0.375, 0.125, 0.2185], ["As", 0.125, 0.875, 0.2185], ["Sb", 0.375, 0.625, 0.2185], ["As", 0.625, 0.375, 0.2185], ["Sb", 0.875, 0.125, 0.2185], ["As", 0.625, 0.875, 0.2185], ["Sb", 0.875, 0.625, 0.2185], ["Ga", 0.0087, 0.25, 0.1748], ["Ga", 0.2413, 0.0, 0.1748], ["Ga", 0.0087, 0.75, 0.1748], ["Ga", 0.2413, 0.5, 0.1748], ["Ga", 0.5087, 0.25, 0.1748], ["Ga", 0.7413, 0.0, 0.1748], ["Ga", 0.5087, 0.75, 0.1748], ["Ga", 0.7413, 0.5, 0.1748], ["As", 0.125, 0.125, 0.1311], ["Sb", 0.375, 0.375, 0.1311], ["As", 0.125, 0.625, 0.1311], ["Sb", 0.375, 0.875, 0.1311], ["As", 0.625, 0.125, 0.1311], ["Sb", 0.875, 0.375, 0.1311], ["As", 0.625, 0.625, 0.1311], ["Sb", 0.875, 0.875, 0.1311], ["Ga", 0.0121, 0.0069, 0.0833], ["Ga", 0.2509, 0.2354, 0.0881], ["Ga", 0.0148, 0.5002, 0.0885], ["Ga", 0.2391, 0.7493, 0.0855], ["Ga", 0.5112, 0.0026, 0.0859], ["Ga", 0.7418, 0.2436, 0.0848], ["Ga", 0.5051, 0.5063, 0.0877], ["Ga", 0.7419, 0.7454, 0.0876], ["As", 0.1456, 0.3764, 0.0507], ["Sb", 0.3698, 0.1137, 0.0374], ["As", 0.1232, 0.8679, 0.0404], ["Sb", 0.3846, 0.6385, 0.0398], ["As", 0.6089, 0.3699, 0.0474], ["Sb", 0.8839, 0.1344, 0.0353], ["As", 0.6453, 0.8887, 0.0471], ["Sb", 0.8799, 0.6207, 0.0457], ["Ga", 0.0173, 0.3004, 0.0013], ["Ga", 0.2664, 0.9531, 0.992], ["Ga", 0.9771, 0.7665, 0.9944], ["Ga", 0.2734, 0.4777, 0.0042], ["Ga", 0.4799, 0.2725, 0.9983], ["Ga", 0.8081, 0.9522, 0.9904], ["Ga", 0.5111, 0.7942, 0.0026], ["Ga", 0.7262, 0.4975, 0.0095], ["Si", 0.5529, 0.6242, 0.5269], ["O", 0.2889, 0.4681, 0.6371], ["Sn", 0.4511, 0.6766, 0.8347], ["O", 0.3174, 0.6673, 0.6056], ["O", 0.6987, 0.6104, 0.7553], ["O", 0.7152, 0.1704, 0.9077], ["O", 0.9028, 0.5856, 0.7227], ["O", 0.2657, 0.62, 0.766], ["Si", 0.4991, 0.234, 0.5818], ["O", 0.5091, 0.9374, 0.482], ["O", 0.8046, 0.7918, 0.9778], ["Si", 0.2323, 0.5944, 0.634], ["Sn", 0.6874, 0.1121, 0.6433], ["Sn", 0.8232, 0.4895, 0.9206], ["Si", 0.1351, 0.3905, 0.5336], ["O", 0.4297, 0.1249, 0.5662], ["O", 0.2145, 0.0126, 0.8071], ["Si", 0.7053, 0.2502, 0.5243], ["Si", 0.9655, 0.5766, 0.6174], ["Sn", 0.3232, 0.5487, 0.7192], ["O", 0.003, 0.176, 0.6246], ["O", 0.0169, 0.8546, 0.4943], ["O", 0.0632, 0.6664, 0.9664], ["O", 0.7492, 0.404, 0.8782], ["Sn", 0.9083, 0.4614, 0.5281], ["O", 0.5933, 0.9711, 0.6384], ["O", 0.4643, 0.9916, 0.7555], ["Sn", 0.0862, 0.9135, 0.8201], ["Si", 0.808, 0.3546, 0.839], ["O", 0.2414, 0.6377, 0.6798], ["O", 0.4978, 0.7361, 0.8854], ["O", 0.4922, 0.548, 0.7292], ["Sn", 0.4644, 0.2507, 0.6837], ["Si", 0.3144, 0.0527, 0.5597], ["O", 0.927, 0.9198, 0.6222], ["O", 0.0902, 0.2256, 0.9604], ["O", 0.2399, 0.059, 0.5998], ["O", 0.3712, 0.0973, 0.6653], ["O", 0.6845, 0.1582, 0.7752], ["O", 0.9015, 0.5509, 0.5759], ["O", 0.6154, 0.1598, 0.6952], ["Sn", 0.5983, 0.6548, 0.6991], ["Si", 0.2245, 0.071, 0.4753], ["O", 0.7557, 0.9635, 0.7438], ["O", 0.9034, 0.3238, 0.7069], ["Sn", 0.3553, 0.0796, 0.7893], ["Sn", 0.2927, 0.3676, 0.9225], ["O", 0.8844, 0.9622, 0.428], ["O", 0.551, 0.5165, 0.4978], ["O", 0.7224, 0.8068, 0.6139], ["Sn", 0.0412, 0.9768, 0.9196], ["O", 0.5303, 0.0346, 0.9145], ["O", 0.0839, 0.5203, 0.5267], ["O", 0.6197, 0.9403, 0.5591], ["Si", 0.7036, 0.7111, 0.9589], ["Sn", 0.4738, 0.8768, 0.9154], ["Sn", 0.6626, 0.982, 0.505], ["O", 0.8237, 0.1184, 0.6807], ["O", 0.8056, 0.8289, 0.682], ["Sn", 0.7545, 0.2198, 0.7275], ["O", 0.7765, 0.1308, 0.5961], ["Sn", 0.3699, 0.8466, 0.5025], ["Sn", 0.9212, 0.1936, 0.5748], ["Sn", 0.292, 0.0815, 0.8947], ["O", 0.9337, 0.2562, 0.9075], ["O", 0.6941, 0.384, 0.7212], ["O", 0.1484, 0.0619, 0.6708], ["O", 0.5597, 0.2128, 0.6243], ["O", 0.7488, 0.1193, 0.5198], ["O", 0.3399, 0.921, 0.5524], ["O", 0.147, 0.3399, 0.8945], ["Sn", 0.9807, 0.0507, 0.6631], ["Sn", 0.4374, 0.9262, 0.6869], ["Sn", 0.8033, 0.0646, 0.7996], ["O", 0.2485, 0.1051, 0.5213], ["O", 0.5008, 0.3288, 0.7798], ["O", 0.2831, 0.1658, 0.4444], ["Sn", 0.9851, 0.9033, 0.5559], ["O", 0.6446, 0.0782, 0.4522], ["Sn", 0.8259, 0.4729, 0.6906], ["Si", 0.9837, 0.2988, 0.7463], ["Si", 0.7946, 0.7416, 0.5175], ["O", 0.1033, 0.5575, 0.8176], ["O", 0.2449, 0.2535, 0.6357], ["O", 0.8565, 0.7786, 0.7555], ["O", 0.0167, 0.3267, 0.5478], ["O", 0.2036, 0.9915, 0.9431], ["O", 0.1206, 0.7702, 0.7945], ["O", 0.9957, 0.4486, 0.9834], ["O", 0.4991, 0.8029, 0.6029], ["Sn", 0.607, 0.459, 0.772], ["O", 0.8957, 0.654, 0.5043], ["O", 0.1044, 0.5871, 0.6174], ["Si", 0.2891, 0.3582, 0.6092], ["O", 0.5928, 0.7957, 0.9525], ["O", 0.9869, 0.0635, 0.5458], ["Si", 0.8412, 0.1635, 0.8914], ["O", 0.9657, 0.9512, 0.7113], ["O", 0.7397, 0.3892, 0.8], ["O", 0.0803, 0.7683, 0.5625], ["O", 0.7102, 0.5749, 0.668], ["O", 0.9019, 0.1993, 0.7642], ["O", 0.3757, 0.3827, 0.976], ["O", 0.6489, 0.6271, 0.9919], ["Si", 0.6118, 0.8797, 0.6015], ["O", 0.3737, 0.1735, 0.8383], ["O", 0.9173, 0.4254, 0.4724], ["O", 0.3392, 0.2068, 0.9265], ["O", 0.3965, 0.8727, 0.9712], ["O", 0.8094, 0.3172, 0.5476], ["Si", 0.6274, 0.107, 0.9383], ["O", 0.5778, 0.816, 0.7164], ["O", 0.3826, 0.4217, 0.8772], ["O", 0.5722, 0.2072, 0.9634], ["O", 0.4857, 0.6412, 0.6545], ["O", 0.0002, 0.419, 0.7678], ["O", 0.3202, 0.1875, 0.7464], ["O", 0.9168, 0.6987, 0.6314], ["O", 0.9849, 0.5246, 0.9124], ["O", 0.476, 0.7229, 0.5085], ["O", 0.9674, 0.9202, 0.9686], ["O", 0.2872, 0.9523, 0.4651], ["O", 0.7472, 0.8362, 0.4821], ["O", 0.2743, 0.3921, 0.7185], ["O", 0.764, 0.4137, 0.9664], ["O", 0.0823, 0.8768, 0.8761], ["Si", 0.1924, 0.6565, 0.8046], ["O", 0.2159, 0.3865, 0.571], ["O", 0.241, 0.7381, 0.4899], ["Si", 0.4563, 0.6731, 0.6089], ["O", 0.9313, 0.4734, 0.6461], ["O", 0.5128, 0.7728, 0.7936], ["O", 0.2523, 0.3514, 0.7956], ["O", 0.6914, 0.3062, 0.4814], ["O", 0.7003, 0.0152, 0.9615], ["O", 0.0939, 0.6251, 0.4535], ["O", 0.4052, 0.3532, 0.4503], ["Si", 0.246, 0.1168, 0.6437], ["O", 0.0935, 0.0705, 0.4631], ["O", 0.6841, 0.9559, 0.8191], ["O", 0.4149, 0.3367, 0.5921], ["O", 0.6854, 0.6687, 0.5301], ["O", 0.1157, 0.1222, 0.8908], ["Si", 0.8437, 0.811, 0.6364], ["O", 0.1113, 0.2536, 0.7401], ["O", 0.8895, 0.5954, 0.8], ["Si", 0.2381, 0.299, 0.7516], ["O", 0.5015, 0.5233, 0.8164], ["Si", 0.071, 0.2418, 0.9134], ["O", 0.2858, 0.6743, 0.8392], ["Si", 0.0584, 0.5351, 0.9532], ["Sn", 0.6052, 0.8959, 0.7719], ["Sn", 0.0763, 0.693, 0.5094], ["O", 0.8969, 0.0405, 0.8952], ["Si", 0.8378, 0.6431, 0.759], ["O", 0.9471, 0.9851, 0.8031], ["Si", 0.9857, 0.4971, 0.8069], ["O", 0.8352, 0.8337, 0.5495], ["O", 0.5891, 0.2663, 0.5484], ["Sn", 0.3983, 0.3518, 0.8253], ["O", 0.5118, 0.5993, 0.5728], ["O", 0.7537, 0.6431, 0.9214], ["Si", 0.8523, 0.8824, 0.7234], ["O", 0.1857, 0.3396, 0.4945], ["O", 0.8235, 0.209, 0.844], ["O", 0.936, 0.407, 0.8386], ["O", 0.1975, 0.4947, 0.9532], ["O", 0.3534, 0.9374, 0.8777]]}, "definitions": "The barrier for holes is the channel's valence edge less the insulator's, and that for electrons is the insulator's conduction edge less the channel's. By our own rule, the glass's valence edge passes over one filled level for every 20 anions, which in oxides usually puts it 0.2 to 0.7 eV under the highest, and with nitrogen can put it further. Its conduction edge passes over up to as many empty levels that are spread over fewer than ten atoms.", "notes_on_the_results": {"why_null": "Most of this design's stacks have no gap, so charge can cross their interfaces and pin the line-up. The mean barriers are left null, as are those of each stack with no gap."}, "run_times": ["r²SCAN and HSE06 on the channel's crystal in our DFT code (8 atoms): 91 s on 16 vCPUs (AMD EPYC).", "melt, quench and vibrations of the glass with PET-MAD, 6 runs (114 atoms): 2,376 to 2,597 s each on 4 vCPUs (AMD EPYC).", "r²SCAN relaxation of the glass in our DFT code, 6 runs (114 atoms): 171 to 1,532 s each on 16 vCPUs (AMD EPYC, Intel Xeon).", "levels of the glass in our DFT code, once with HSE06 and twice with dielectric-dependent PBE0, 6 runs (114 atoms): 334 to 746 s each on 16 vCPUs (AMD EPYC, Intel Xeon).", "melt and quench of the insulator on the channel with PET-MAD, 10 runs (256 atoms): 455 to 1,346 s each on 16 vCPUs (AMD EPYC, Intel Xeon).", "r²SCAN relaxation of the stack in our DFT code, 10 runs (256 atoms): 299 to 738 s each on 16 vCPUs (AMD EPYC, Intel Xeon)."]}